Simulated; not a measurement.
{"formula": "Y2Ir", "space_group": "Pnma", "property": "Mössbauer parameters", "of": {"nucleus": "193Ir"}, "method": {"name": "r²SCAN", "program": "dft", "known_error": "These runs use's own PAW data, which differ from the ground state's."}, "notes": ["Spin–orbit coupling is left out, which can move the gradients at and beside Ir. In our tests it moved some heavy elements' by next to nothing, and Bi's in Bi₂Se₃ by over half."], "values": {"sites": {"Ir": {"isomer_shift_mm_per_s": 2.38, "quadrupole_splitting_mm_per_s": 1.41, "Vzz_1e21_V_per_m2": 9.14, "asymmetry": 0.14, "Vzz_axis": "at 39° to its shortest bond (to Y)"}}}, "structure": {"cell": {"a": 7.232, "b": 4.606, "c": 8.818}, "sites": [["Y", "4c", 0.006, 0.25, 0.1608], ["Y", "4c", 0.1411, 0.25, 0.5823], ["Ir", "4c", 0.243, 0.25, 0.9095]], "relaxed_in": "r²SCAN", "starting_structure": "a calculated one from the Open Quantum Materials Database"}, "ground_state": {"method": "r²SCAN", "program": "dft", "energy_above_hull_meV_per_atom": 27, "magnetic_order": "none"}, "notes_on_the_results": {"notes": ["The parameters are for atoms at rest. Velocities are for the γ ray of 73 keV. The splitting has the sign of eQVzz, for the ground level's tabulated quadrupole moment Q of +751 mb (Stone, IAEA, INDC(NDS)-0833, 2021).", "By Löwdin's projections in the DFT code, Ir's d orbitals hold 8.18 electrons, and dxy + dx²−y² − (dxz + dyz)/2 − dz² is −0.01, with z along the axis of Vzz. These counts move charge from anions to cations, so they compare only between sites with like neighbours, and to about 0.03 electron. A positive imbalance makes Vzz more positive, but uneven p orbitals, which aren't counted, often outweigh it.", "The isomer shift is against Ir metal, from the density at the nucleus by a straight line that is fitted to the measured shifts of 7 sites. So few sites make the known error itself unsure, and five of them are complex ions, which we calculated in salts of our own choice."]}, "run_times": {"this_property": ["r²SCAN single point with electric field gradients (12 atoms, 660 k-points): 2.5 min on 4 vCPUs (Intel Xeon).", "r²SCAN single point with electric field gradients on a coarser k-mesh as a check (12 atoms, 320 k-points): 30 s on 4 vCPUs (Intel Xeon).", "r²SCAN single point (12 atoms, 320 k-points): 15 s on 16 vCPUs (AMD EPYC).", "Together these used 16 vCPU-minutes."]}}